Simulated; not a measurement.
{"formula": "InVCl4", "space_group": "C2/c", "property": "refractive index and optical absorption", "method": {"name": "r²SCAN+U+rVV10 by independent particles, moved to HSE06's gap, without excitons, local fields, phonons or spin–orbit coupling", "program": "dft", "known_error": "We have no test on magnets, and in our tests on 54 other crystals with direct gaps over 1.2 eV, it missed the refractive index measured below the gap by 3% on average."}, "notes": ["Spin–orbit coupling, which is left out, may change the gap and this spectrum.", "HSE06 can hold up moments and open a false gap in a compound that is really a metal, as many with one d electron or a mixed valence are.", "The onsets share the error of HSE06's gap. In our tests on 44 magnetic insulators of 3d metals, HSE06 missed the measured gap, mostly an edge of absorption, by 0.7 eV on average, and was usually too wide.", "Coordinates of k are in the reciprocal axes of the conventional cell.", "The remaining notes are on the crystal's structure and ground state.", "In our tests on five chlorides and bromides, the gap in r²SCAN with a U was up to 1.5 eV too narrow.", "r²SCAN+U+rVV10 can choose the wrong magnetic order, or give one to a crystal that really has none."], "caution": "Some of these results are doubtful; see the notes after them.", "structure": {"cell": {"a": 8.959, "b": 12.908, "c": 6.075, "beta": 116.7}, "sites": [["In", "4e", 0, 0.1476, 0.25], ["V", "4e", 0, 0.573, 0.25], ["Cl", "8f", 0.1727, 0.4448, 0.1922], ["Cl", "8f", 0.1571, 0.2959, 0.687]], "relaxed_in": "r²SCAN+U+rVV10 (U = 1 eV on V)", "starting_structure": "a calculated one from the Alexandria database"}, "values": {"refractive_index_at_long_wavelengths": 2.15, "electronic_permittivity": 4.64, "refractive_index_at_589_nm": 2.11, "refractive_index_at_589_nm_by_polarisation": {"at 28° from a": 1.88, "at 54° from c": 2.19, "along b": 2.27}, "birefringence_at_long_wavelengths": 0.359, "birefringence_at_589_nm": 0.392, "abbe_number": null, "onset_of_direct_absorption_at_1_per_μm_eV": 1.69, "onset_above_band_gap_eV": 0.03, "onset_of_direct_absorption_at_10_per_μm_eV": 1.75, "direct_absorption_at_589_nm_per_μm": 5.4, "efficiency_of_an_ideal_solar_cell_0.5_μm_thick_by_direct_absorption_percent": 28.3}, "ground_state": {"method": "r²SCAN+U+rVV10", "program": "dft", "energy_above_hull_meV_per_atom": 136, "magnetic_order": "ferromagnetic", "kind_of_order_is_decided_in_this_method": false}, "notes_on_the_results": {"notes": ["Every transition is moved up by 0.90 eV, which makes the least direct gap 1.69 eV, as in HSE06. The band gap in HSE06 is 1.67 eV, and without phonons nothing is absorbed between the two.", "The transition across r²SCAN+U+rVV10's least direct gap, at a point near k = (0.53, 0.04, −0.2), is weak: its Kane energy 2|p|²/m is 0.40 eV, as a mean over polarisations. No transition at that point up to 3.0 eV higher has a mean Kane energy of 1 eV. But absorption is strong just above that gap, so the transition across the least direct gap doesn't describe the edge.", "Some polarisation reaches 1 per μm at 1.69 eV, and at 2.10 eV all of them do, a spread of 0.40 eV. The first polarisation lies at 6° from a and the last nearly perpendicular to the ab plane, 88° apart.", "Up to 9 eV, the mean ε₂, smoothed by 0.1 eV, has peaks of 2.6 at 1.8 eV and 6.5 at 6.8 eV.", "Light of 589 nm lies above the direct gap, so the index there is the real part of a complex one, which we haven't tested and which can change fast with the wavelength. The mean index doesn't rise from 656 nm to 486, where it is 2.07 and 1.99, so it has no Abbe number.", "Sunlight (AM1.5G) offers 23.5 mA/cm² above the band gap of 1.67 eV, of which a film 500 nm thick on a mirror, with no reflection at its front, absorbs 22.5. With only the radiative loss of a perfect absorber with that gap, a film's efficiency would be 28.3%. That is as uncertain as the absorption near the edge.", "The shift exceeds the gap that it corrects, so the strength of the absorption near the edge is uncertain. Where that absorption is strong, the index is uncertain too, even at long wavelengths. In a magnet one shift for all transitions is crude, and those within an ion's own shell, which colour many such crystals, are missing.", "The remaining notes are on the crystal's structure and ground state.", "The crystal's relaxation moved far from the starting structure.", "The magnetic order is undecided, since the lowest states are too close to rank with confidence.", "The gap depends on the order: in r²SCAN+U+rVV10 and on the same k-points, another state, with opposed spins and no net moment, has a gap that is 0.13 eV wider."]}, "run_times": {"this_property": ["HSE06 single point with band energies (12 atoms, 24 k-points, bands at 5 k-points, spin-polarised): 69 s on 16 vCPUs (Intel Xeon).", "r²SCAN+U+rVV10 single point with independent-particle optics (12 atoms, 192 k-points, 123 bands, k·p interpolation between the k-points, spin-polarised): 70 s on 16 vCPUs (Intel Xeon).", "r²SCAN+U+rVV10 single point with independent-particle optics (12 atoms, 192 k-points, 1 k-point for the optics, 29 empty bands, spin-polarised): 30 s on 16 vCPUs (AMD EPYC).", "Together these used 45 vCPU-minutes."]}}